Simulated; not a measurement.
{"formula": "Y2Mg2Cu", "space_group": "Ibam", "property": "orbital make-up of the electronic states", "method": {"name": "r²SCAN, with Löwdin's projections of the states", "program": "our DFT code", "known_error": "In our tests on 61 crystals, our DFT code and VASP agreed within 0.05 eV on a centre and 1 point on a share nine times in ten, but another choice of orbitals often changes a share by 10 to 60% of itself, and typically moves a centre by 0.1 eV, or by 0.3 for an early metal's d and 0.7 for a metal's p."}, "notes": ["Our DFT code projects the states on free atoms' orbitals, made orthogonal by Löwdin's method, and our own script averages over energy, so counts and shares are approximate.", "A shell's centre is the mean energy of the middle 80% of its filled states, over all its element's atoms, and its marks are the means around their 10% and 90% points. Its count includes its share of the bonds, so a formally empty shell has one too.", "Energies are from the Fermi level, and states are counted down to −12 eV, or −17 for Y 4d. A shell may have gaps between its marks, so its centre is a mean and needn't be a level. Weight in a distant band can pull a mark far out, and the centre too.", "Densities of states are of both spins, and are converged to about 5%, except beside narrow peaks and in dips. Those at the Fermi level are averaged over about 0.1 eV, so beside a steep edge they take in its tail.", "The rest of the states lies in shells that aren't named, such as most elements' outer s, or in no orbital, as between the atoms. Most metals' empty p shells aren't projected on, so their neighbours' counts and shares take in part of that weight.", "The d shell of Y is wide enough to take in part of the neighbours' states, so its weight in the filled states and at the Fermi level can be too high."], "structure": {"cell": {"a": 6.431, "b": 13.638, "c": 5.513}, "sites": [["Y", "8j", 0.1738, 0.1734, 0], ["Mg", "8j", 0.1642, 0.423, 0], ["Cu", "4a", 0, 0, 0.25]], "relaxed_in": "r²SCAN", "starting_structure": "a calculated one from the Alexandria database"}, "values": {"filled_shells": {"Y 4d": {"electrons_per_atom": 2.4, "centre_eV": -1.28, "lower_mark_eV": -3.6, "upper_mark_eV": -0.2}, "Cu 3d": {"electrons_per_atom": 9.8, "centre_eV": -3.35, "lower_mark_eV": -3.8, "upper_mark_eV": -2.7}}, "states_at_the_fermi_level_per_eV_per_atom": 0.69, "mean_states_per_eV_per_atom_in_ranges_from_the_fermi_level": {"−1.5 to 0 eV": 0.67, "−0.3 to 0 eV": 0.65, "0 to 0.3 eV": 0.92, "0 to 1.5 eV": 0.82}, "shares_at_the_fermi_level_percent": {"Y 4d": 73, "Cu 3d": 2, "the rest": 25}, "states_at_the_fermi_level_per_eV_per_atom_of_its_element": {"Y 4d": 1.26, "Cu 3d": 0.059}}, "ground_state": {"method": "r²SCAN", "program": "our DFT code", "energy_above_hull_meV_per_atom": 78, "magnetic_order": "none"}, "notes_on_the_results": {"notes": ["Within 1.5 eV of the Fermi level the density of states, per eV and atom and averaged over about 0.1 eV, is highest (1.09) at +0.25 eV. Within 1.5 eV of the Fermi level it is lowest (0.46) at the lower end of that range."]}, "run_times": {"this_property": ["Our DFT code, r²SCAN single point with density of states (10 atoms, 7×7×7 k-mesh, 13×13×13 k-mesh for the density of states): 38 s on 16 vCPUs (AMD EPYC)."]}}